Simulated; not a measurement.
{"formula": "BaSrMgCl6", "space_group": "P-31c", "property": "relaxed structure and formation energy", "method": {"name": "r²SCAN+rVV10", "program": "dft"}, "notes": ["A learned potential took the relaxation's first steps, and DFT finished it. No distortion of lower symmetry was looked for, except any that an order of spins or orbitals brings, so the crystal may be unstable against one.", "The hull is built from a list of measured and predicted phases of these elements, in the same method. Most of those were relaxed by a learned potential and then loosely by DFT, which in a few left the potential's cell as it was.", "The formation energy is relative to bcc Ba, fcc Sr (ferromagnetic in r²SCAN+rVV10, unlike the real metal; the moments lower that metal by about 8 meV per Sr atom), hcp Mg and Cl₂ molecules.", "Our list of phases has no other structure of this formula, so none was compared.", "The gap of a halide in r²SCAN+rVV10 is typically 25 to 35% too narrow, by our tests."], "structure": {"cell": {"a": 7.034, "c": 12.682}, "sites": [["Ba", "2b", 0, 0, 0], ["Sr", "2c", "1/3", "2/3", 0.25], ["Mg", "2d", "2/3", "1/3", 0.25], ["Cl", "12i", 0.0384, 0.3798, 0.6347]], "relaxed_in": "r²SCAN+rVV10", "before_relaxation": {"source": "a calculated one from the Alexandria database", "space_group": "P-31c", "cell": {"a": 7.106, "c": 13.051}, "sites": [["Ba", "2b", 0, 0, 0], ["Sr", "2c", "1/3", "2/3", 0.25], ["Mg", "2d", "2/3", "1/3", 0.25], ["Cl", "12i", 0.0379, 0.378, 0.6369]]}}, "values": {"formation_energy_eV_per_atom": -2.65, "energy_above_hull_meV_per_atom": 82, "cohesive_energy_eV_per_atom": 4.19, "band_gap_eV": 5.95, "gap_is_direct": true, "least_direct_gap_eV": 5.95, "density_g_per_cm3": 2.82, "volume_Å3_per_atom": 30.19, "magnetic_order": "none", "dimensions_of_bonding": 3, "is_polar": false, "nearest_neighbours_Å": {"Mg–Cl": 2.52, "Sr–Cl": 2.87, "Ba–Cl": 3.07}, "neighbours": {"Ba": "6 Cl at 3.07 Å [BaCl₆ octahedron]", "Sr": "6 Cl at 2.87 Å [SrCl₆ octahedron, angles 76 to 96°]", "Mg": "6 Cl at 2.52 Å [MgCl₆ octahedron]", "Cl": "1 Mg at 2.52 Å, 1 Sr at 2.87 Å and 1 Ba at 3.07 Å"}, "lowest_mixture_of_other_formulas": [{"formula": "Ba2SrCl6", "space_group": "P-62m", "share_of_atoms": 0.5, "formation_energy_eV_per_atom": -3.001, "structure_is_by_analogy": true}, {"formula": "MgCl2", "space_group": "R-3m", "share_of_atoms": 0.25, "formation_energy_eV_per_atom": -2.229, "structure_is_from": "the Materials Project"}, {"formula": "Sr2MgCl6", "space_group": "P2_1/c", "share_of_atoms": 0.25, "formation_energy_eV_per_atom": -2.695, "structure_is_from": "Alexandria"}], "energy_above_that_mixture_meV_per_atom": 82}, "notes_on_the_results": {"notes": ["Through its 6 Cl, Ba shares corners with 6 Sr and 6 Mg. Through its 6 Cl, Sr shares edges with 3 Mg, and corners with 6 Ba. Through its 6 Cl, Mg shares edges with 3 Sr, and corners with 6 Ba.", "No moments survive from a start with parallel spins.", "The band gap is direct, at Γ."], "on_the_method": {"known_error": "On compounds with a large volume per atom in our tests, it missed measured formation enthalpies by 0.06 eV per atom and volumes by 1.7% on average. Its competing phases and elements may have used any of our builds. Put on one zero, their energies agreed within 0.13 meV per atom in nine of ten, but about one magnetic run in fifty ended in another state."}}, "run_times": {"relaxation_and_ground_state": ["The learned potential PET-MAD, first guess at the structure, which DFT may not use (18 atoms): 11 s on 4 vCPUs (AMD EPYC).", "r²SCAN+rVV10 single point, 2 runs (18 atoms): 21 s (75 k-points) and 28 s (32 k-points, spin-polarised) on 4 vCPUs (Intel Xeon).", "r²SCAN+rVV10 relaxation (18 atoms, 32 k-points, 5 steps): 11 s on 16 vCPUs (Intel Xeon).", "r²SCAN+rVV10 single point with band energies, 2 runs (18 atoms, 32 k-points): 8 s (bands at 15 k-points) and 18 s (bands at 24 k-points) on 16 vCPUs (Intel Xeon).", "Together these used 14 vCPU-minutes."]}}